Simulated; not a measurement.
{"formula": "Au3Sb2", "space_group": "P-3m1", "property": "Mössbauer parameters", "of": {"nucleus": "121Sb"}, "method": {"name": "r²SCAN", "program": "dft", "known_error": "In our tests its isomer shifts missed 16 measured ones by 0.5 mm/s on average, and its quadrupole couplings missed 83 measured ones of various elements, three of them Sb's, by 10% in the median."}, "notes": ["The parameters are for atoms at rest. Velocities are for the γ ray of 37.13 keV. The coupling is eQVzz, for the ground level's tabulated quadrupole moment Q of −543 mb (Stone, IAEA, INDC(NDS)-0833, 2021).", "The isomer shift is against InSb, from the density at the nucleus by a straight line that is fitted to the measured shifts of 16 sites. In our tests that line put InSb itself at +0.47 mm/s, and not at zero. How well it ranks similar crystals hasn't been tested.", "Spin–orbit coupling is left out, which can move the gradients at and beside Au and Sb. In our tests it moved some heavy elements' by next to nothing, and Bi's in Bi₂Se₃ by over half."], "caution": "Some of these results are doubtful; see the notes after them.", "values": {"sites": {"Sb": {"isomer_shift_mm_per_s": -2.08, "quadrupole_coupling_mm_per_s": 1.02, "Vzz_1e21_V_per_m2": -2.33, "asymmetry": 0, "Vzz_axis": "along c"}}}, "structure": {"cell": {"a": 3.978, "c": 8.296}, "sites": [["Au", "1a", 0, 0, 0], ["Au", "2d", "1/3", "2/3", 0.4], ["Sb", "2d", "1/3", "2/3", 0.7927]], "relaxed_in": "r²SCAN", "starting_structure": "a calculated one from the Alexandria database"}, "ground_state": {"method": "r²SCAN", "program": "dft", "energy_above_hull_meV_per_atom": 79, "magnetic_order": "none"}, "notes_on_the_results": {"notes": ["At Sb, a coarser mesh of k-points changes the quadrupole coupling by 0.09 mm/s.", "By Löwdin's projections, Sb's valence shell holds 1.85 s and 3.42 p electrons, of which the p orbital along the axis of Vzz holds 1.19 electrons, and the two across it 1.12 each on average. These counts move charge from anions to cations, so they compare only between sites with like neighbours, and to about 0.03 electron. In our tests an imbalance of under 0.2 electron followed the gradient poorly. In a few test crystals an s electron was worth about −19 mm/s of shift, and a p electron +1.", "The remaining notes are on the crystal's structure and ground state.", "Another structure of this formula, one from Alexandria in space group Ibam, lies 23 meV per atom below the crystal."]}, "run_times": {"this_property": ["r²SCAN single point with electric field gradients (5 atoms, 4,320 k-points): 10 s on 16 vCPUs (Intel Xeon).", "r²SCAN single point with electric field gradients (5 atoms, 1,944 k-points): 37 s on 4 vCPUs (Intel Xeon).", "r²SCAN single point (5 atoms, 882 k-points): 10 s on 4 vCPUs (AMD EPYC).", "Together these used 5.8 vCPU-minutes."]}}